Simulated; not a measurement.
{"formula": "CaZn3O4", "space_group": "Cm", "property": "point defect", "of": {"defect": "interstitial H"}, "method": {"name": "DD-RSH-CAM supercell at one k-point, with the atoms held where r²SCAN left them after a search in PBEsol, and corrected for its size", "program": "VASP 6.6.1, with our DFT code for the band gap and the permittivities, and pydefect 0.10.1 for the correction", "known_error": "Hydrogen's levels were 0.13 eV from measured ones on average in eight semiconductors, though in wide gaps it came out deep where a shallow state is also seen."}, "notes": ["Charges from +1 to −1 were calculated, in a supercell of 72 atoms whose images lie 10.1 Å apart. There, at one mean-value k-point, away from Γ, VASP relaxed twelve defect structures with PBEsol, and then, with r²SCAN, the best at each charge that the defect held. A relaxation stops, often at its first step in the second functional, once it is predicted to gain under 4 meV more in the first or 8 meV in the second, and that gain is counted. One that runs out of steps may have up to 50 meV left. The size correction (after Kumagai and Oba) uses a static permittivity of 8.8 to 9.5 by axis.", "VASP then ran DD-RSH-CAM on four of the defect's structures and on the perfect cell, with the atoms held. Those are the states that were stable in r²SCAN or might become so, and the hybrid hasn't tested any other charge. The valence-band top is the perfect cell's highest level, moved by r²SCAN's step from its k-point to the true top, and the gap of 4.5 eV is DD-RSH-CAM's by our DFT code. DD-RSH-CAM's share of exact exchange falls from 100% at short range to 25% at long range, which is the inverse of the crystal's electronic permittivity, and is half way between at 0.3 Å.", "Only its likeliest places were calculated, so a lower one may have been missed. Only the nearest neighbours are listed, so longer bonds may be left out.", "The remaining notes are on the crystal's structure and ground state.", "The gap of an oxide of Zn, Cd, In or tetravalent Sn in r²SCAN is often half the real one."], "caution": "Some of these results are doubtful; see the notes after them.", "structure": {"cell": {"a": 12.103, "b": 3.374, "c": 5.784, "beta": 117.89}, "sites": [["Ca", "2a", 0, 0, 0], ["Zn", "2a", 0.2402, 0, 0.8913], ["Zn", "2a", 0.5006, 0, 0.4877], ["Zn", "2a", 0.7557, 0, 0.4133], ["O", "2a", 0.0552, 0, 0.6887], ["O", "2a", 0.3087, 0, 0.2922], ["O", "2a", 0.5742, 0, 0.2545], ["O", "2a", 0.7935, 0, 0.7895]], "relaxed_in": "r²SCAN", "starting_structure": "a calculated one from the Alexandria database"}, "values": {"host_band_gap_eV": 4.51, "stable_charges": [1, 0], "transition_levels": [{"charges": "+1/0", "above_valence_band_eV": 4.47, "below_conduction_band_eV": 0.04, "kind": "shallow donor"}]}, "ground_state": {"method": "r²SCAN", "program": "our DFT code", "energy_above_hull_meV_per_atom": 100, "magnetic_order": "none"}, "notes_on_the_results": {"notes": ["As the Fermi level rises through the gap, the defect's charge goes from +1 to 0. (+1/0) is shallow: no deeper state of its electron was found, and a hydrogen-like model with a calculated band mass of 0.26 free-electron masses binds it by roughly 0.043 eV. No negative state was found to be stable in the gap (though −1 misses by only 0.05 eV).", "Counting from the valence-band top, the study from r²SCAN's energies, in HSE06's gap of 3.0 eV, has (+1/0) shallow, about 0.043 eV from the conduction-band bottom by a hydrogen-like model.", "At a charge of +1, it has 1 O at 0.98 Å.", "These further numbers aren't settled. Another state at a charge of 0 isn't counted, since some of the charge is in a band. If it is counted, then by DD-RSH-CAM's own states, at +1, 0 and −1, (+1/0) lies 0.00 eV below the conduction-band bottom. The energy of so spread an electron depends on the cell. At its one k-point, the perfect crystal's lowest empty level lies 0.74 eV above the conduction-band bottom, and the electron gains up to 0.45 eV by exchange with itself.", "A shallow level's depth isn't the hybrid's own, since the model takes its mass and permittivity from the study in r²SCAN. In our tests on nine oxides of Zn, Cd or main-group metals, DD-RSH-CAM's gap was always wider than the measured one, by 0.7 eV on average. So this gap may be too wide, and levels may lie nearer one edge or both than is given.", "The remaining notes are on the crystal's structure and ground state.", "Learned potentials relaxed some other structures of this formula and put them higher, and DFT didn't calculate them, so one may still be lower."]}, "run_times": {"this_property": ["Our DFT code, r²SCAN DFPT permittivity and Born charges with their ground state (8 atoms, 135 k-points, further k-points of its own for the field's response): 22 s on 16 vCPUs (AMD EPYC).", "Our DFT code, RPA@r²SCAN dielectric matrix at one q-point with its ground state (8 atoms, 6 k-points, 937 empty bands, 150 eV screening cutoff): 16 s on 16 vCPUs (AMD EPYC).", "Our DFT code, DD-RSH-CAM single point (8 atoms, 108 k-points): 52 s on 16 vCPUs (AMD EPYC).", "Our DFT code, DD-RSH-CAM's screened stand-in single point with band energies (8 atoms, 108 k-points, bands at 1 k-point): 54 s on 16 vCPUs (AMD EPYC).", "Our DFT code, r²SCAN single point (8 atoms, 96 k-points): 8 s on 4 vCPUs (AMD EPYC).", "Our DFT code, HSE06 single point with band energies (8 atoms, 108 k-points, bands at 1 k-point): 39 s on 16 vCPUs (AMD EPYC).", "Our DFT code, r²SCAN single point with band energies (8 atoms, 225 k-points, bands at 4 k-points): 11 s on 4 vCPUs (AMD EPYC).", "Our DFT code, r²SCAN DFPT Γ-point phonons, permittivity and Born charges with their ground state (8 atoms, 135 k-points, further k-points of its own for the field's response): 37 s on 16 vCPUs (AMD EPYC).", "pydefect, finite-size charge corrections, 14 runs: 2 to 3 s each on 4 vCPUs (Intel Xeon), summing to 30 s.", "Its runs, timed or not, include those on the perfect crystal, and the semilocal search for the defect's structures."]}}